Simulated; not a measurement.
{"film": "PtSi", "face": "PtSi(011)", "precursor": "Pt(CH2CHCH2)2", "co_reactants": ["SiH3N(CH3)2"], "about": "A calculated cycle of thermal atomic layer deposition (ALD), in growth on one face of the film itself, so it says nothing of nucleation on another material. Its values are calculated, and use a measurement only where they say so. The precursor and the process may never have been tried, and volatility wasn't calculated. * marks an adsorbed species, (g) a gas and (s) a solid. Formulas show which atoms are joined, and no multiple bonds.", "caveat": "In rev-vdW-DF2's tests of this slab with Cl, CO and an adatom, a finer k-mesh than the energies' moved an energy of adsorption by up to 0.02 eV (1.4%), and more held layers by 0.11 eV (9.7%), where the percentages are of those energies' mean size.", "series": ["Thermal ALD on PtSi(011) with SiH3N(CH3)2, in which the metal's precursor changes", "Thermal ALD on PtSi(011) from Pt(CH2CHCH2)2, in which the co-reactant changes", "Thermal ALD from Pt(CH2CHCH2)2 and SiH3N(CH3)2, in which the film or its face changes"], "conditions": "Pt(CH2CHCH2)2 at 10 Pa for 2 s, then SiH3N(CH3)2 at 100 Pa for 10 s, each followed by 5 s in vacuum.", "method": {"slab": "The slab was cut from the crystal at rev-vdW-DF2's lattice (a = 5.657, b = 3.626, c = 5.967 Å), and is 8.2 Å thick, with its lowest 50% of atoms held and Si outermost. In rev-vdW-DF2 it had the lowest surface energy of 37 endings of 9 low-index faces that aren't polar, each in its smallest cell, at chemical potentials midway between those of the film's equilibria with its two neighbouring solids.", "dft": "Plane-wave PAW DFT in our DFT code. Each adsorbed fragment and each step was calculated alone on a slab about 11 to 14 Å wide. Learned potentials proposed poses and paths, and rev-vdW-DF2 gave the structures and the adsorbates' harmonic vibrations. r²SCAN+rVV10, optB88-vdW and RPBE are single points on those. optB88-vdW is close kin to rev-vdW-DF2, so their agreement shows little. RPBE has no dispersion, and can leave a molecule unbound on those structures, which acts as a false barrier to its landing, so its kinetics means little for bulky precursors.", "network": "The steps were listed by rule: the loss of each ligand, the scissions of small fragments, chosen transfers of H and of ligands, and the ways to volatile products. A step outside that list may be faster. A metal complex or silane that any of our cycles doses is taken only in the pose in which it lands, even where a step makes it on the face. Some have a form that is lower by 0.2 to about 2 eV, so such a step can be far too slow. A larger ligand breaks down only by the one or two routes that a rough search with the learned potential PET-MAD found easiest, and takes H in one order. That choice matters: for one Ru precursor, adding other cycles' carbon fragments cut the growth 7 to 600 times, and the precursor's own deposition thousands of times.", "rates": "Harmonic transition-state theory, on the adsorbates' own modes less a saddle's lowest, with those under 50 cm⁻¹ raised to that, and ideal gases with their full entropy. There's no tunnelling, and equivalent paths count once. Diffusion and a molecule's landing in its adsorbed state are assumed to have no barrier. An atom joins or leaves a solid, with no barrier, as a bare adatom. On a flat face a lone one usually lies well above the solid, so the last ligand may leave more easily at a real step or island. A metal atom can also do so with one of the face's O, as at a kink, and in a further run with one halogen. Either can give etching, which may or may not be real. Where DFT's layers of a compound film's own elements, or of Al or Zn, gather into islands, atoms also pass straight between those and the solids, which can speed etching as well as growth, though a step's values are a lone adatom's. Other atoms first have to leave theirs.", "simulation": "Our own mean-field rate equations, with 15 sites a nm² and nothing fitted to measurements, ran from the clean face for up to 100 cycles. Residues can go on building up for thousands, so even a growth that isn't marked as still changing may later fall, or stop. By-products never return, one with a metal, Si or B but no C or H leaves no faster than its vapour pressure in that functional allows (where it isn't also a reactant, and the calculated solids and 100 Pa of O2 can make it up; RPBE's is often many powers of ten above the others', and can give false etching), and the face keeps its structure. In a cycle, residues stay on top and block the face, and a solid that their chemical potentials favour is only noted. The precursor was also run by itself, on the steps that all its cycles on this face share, and once more with its metal's carbides, nitrides, oxides and phosphides free to grow and one atomic layer of the film within reach. Any carbon of its own can also become graphite, with no barrier, in a third such run, and in no other. In those three its own O, and its N except on a nitride, are crowded as its other fragments are. No other solid has a surface of its own, so the model can miss the growth of an oxide that ends a real window. The cycles ended sooner only where they repeated exactly, or were very slow to integrate. Any others are marked as still changing if their deposit varied by over 5% plus 0.005 atoms a nm² in the last 30, unless they swing. A swing's mean can depend on the time steps. The metal and each calculated compound of the film's two elements can grow, with no barrier to nucleation or to mixing, though a bare metal atom reaches a compound only through its pure solid, and one atomic layer of the earlier film can react in each cycle, or in the whole of a reactant's run by itself. Many windows rest on that depth. Pt2Si3 is left out, as it's unstable to PtSi and Si at 300 °C in all four functionals. Si or B that nothing takes up stays adsorbed, so its dose limits itself by assumption. Bare foreign adatoms that are under 1e-20 a site name no solid, unless the face also holds islands of them, or bare carbon chains.", "crowding": "A fragment's binding weakens as in DFT's layers of it, or of one with the same two or more atoms other than H, and steeply beyond the densest, which a small cell can make too sharp for a large ligand. Any other, and NH3, is raised by the layer's spreading pressure times its van der Waals footprint, and if it's volatile by at most its binding. Any attraction in DFT's layers is left out, unless single atoms gather into islands. A gas with a calculated vapour pressure counts as volatile above 1e-4 Pa, a sharp switch that can itself start or stop the growth. Only this cycle's own layers lend their curves, so another cycle on this face may crowd the same fragment differently. A molecule that may lie on top of the layer takes almost no room, so one that evaporates slowly can pile up past a layer. A metal complex's saddle is raised as its reactants are, and any other by the mean of its two sides. There are no hydrogen bonds between unlike species, so NH3 and H2O are hindered too much. In 5678 of our rev-vdW-DF2 calculations of a fragment or a saddle in a layer of another, made after this rule was chosen, the mean rise was 0.52 eV, and 0.80 eV by this rule, whose mean error was 0.50 eV (77% of the rises' mean size). 40% of those layers were of O, CO, Cl or F, and 75% on pure metals. A full layer can jam, since a step's products need their whole size in it, which can give a false lack of growth. Growth can be very sensitive to those sizes: making one residue 7% smaller cut one cycle's a hundredfold, and giving fragments that differ only in H their own sizes, in place of one, moved some onsets by over 200 K, in several functionals alike. The model also assumes that H crowds only H, that bare metal atoms crowd only each other, that a co-reactant's own O, N, halogen, Si, B, Al or Zn species crowd only each other (but for O beside a halide or oxide precursor), and that all the rest crowd each other. In DFT's layers those groups do crowd each other. The assumption stands in for a real layer's defects and for reactions on top of it, so the groups' amounts can add up to more than a real face holds. One further run has a single group. Where a layer was calculated in two cells, and its lone fragment binds more strongly in the wider one than in the narrower, that gain is left out, as is any smaller repulsion."}, "checks_against_measurements": ["This model missed our pass mark against published processes (70% of each outcome right, and temperatures within 50 K, better than guessing their median and 75% in order). So did an earlier version, whose cases guided its changes. It ran at its own doses, on flat faces, and is fitted to no case, but wasn't built blind to any. Growth counted, self-limited or not, at any temperature that the paper tried, unless one foreign solid stayed favoured. The figures are rev-vdW-DF2's. Its new cases are too few for a pass. Of 6 processes that grew the metal, it grew it in 3, but all of those are just old cases with one more dose. In 6 that grew an oxide or a nitride, it grew no metal, but nothing else either. For 7 precursors, its temperatures of decomposition were a mean 219 K from the published ones (42% of the absolute temperature; +162 K with its sign), or 120 K (23%; +40 K) if their carbon can become graphite, against 85 K for guessing their median. Many of the published ones are only upper bounds, and one is disputed. On the old cases, which are no test of the changes, it grew the metal in 19 of the 24 that did (RPBE in 4, and rev-vdW-DF2 in 2 if every adsorbate crowds every other), and wrongly in 3 of the 11 that didn't. It was off by 78 K (16%; +58 K) in 18 lowest reported temperatures of growth, against 47 K for guessing, and by 267 K (50%; +255 K) in 8 of decomposition, or 126 K (24%; +37 K) with graphite, against 86 K. Temperatures outside 50 to 650 °C count as those ends, and without graphite 9 of the 15 precursors didn't decompose below 650 °C. Most of the processes that grew the metal burn the ligands of Ru, Rh or Ir, and none confirms the model's growth from a chloride, or of a silicide or an aluminide.", "Against the tabulated enthalpies of 26 whole reactions of 12 precursors (halides, carbonyls and RuO₄), for each molecule of precursor, the mean absolute error was 1.57 eV (47% of the mean size) in rev-vdW-DF2, 1.59 (47%) in r²SCAN+rVV10, 1.94 (57%) in optB88-vdW and 1.76 (52%) in RPBE. Every one was too far uphill in every method, so the methods' spread doesn't show this error. VASP repeated three of them in all but RPBE, and was a further 0.05 to 0.36 eV uphill (2% to 13% of the error). In rev-vdW-DF2, 93 differences between them of over 0.3 eV (5.1 on average) were 15% off, and 95% had the right sign. So rev-vdW-DF2 missed our pass mark (0.5 eV and 15%). For 3 that burn two precursors' ligands, the mean absolute error was 5.53 eV (8.9% of the mean size) in rev-vdW-DF2, 4.46 (7.1%) in r²SCAN+rVV10, 5.67 (9.1%) in optB88-vdW and 4.88 (7.8%) in RPBE. So rev-vdW-DF2 missed our pass mark (the same).", "Against 15 barriers of small molecules on Ru, Rh, Ir and NiAl, derived from measurements (three are those of functionals that match molecular beams, one of them RPBE), the mean absolute error was 0.41 eV (46% of the mean size) in rev-vdW-DF2, 0.50 (55%) in r²SCAN+rVV10, 0.35 (39%) in optB88-vdW and 0.16 (18%) in RPBE. On average rev-vdW-DF2 put the 7 from the gas 0.56 eV (77%) too low, the 5 splittings on the surface 0.29 eV (31%) too low and the 3 recombinations 0.28 eV (22%) too high. In rev-vdW-DF2, 29 differences between them of over 0.2 eV (0.87 on average) were 58% off, and 86% had the right sign. So rev-vdW-DF2 missed our pass mark (0.2 eV and 25%, with differences under 50% off and 85% right in sign). RPBE met it. Trends between faces are barely tested. No measured case had a halogen, a precursor or a large ligand, or was on Mo or a silicide.", "Against 9 binding energies of H, O and small molecules on Ru, Rh and Ir, derived from measurements, the mean absolute error was 0.33 eV (29% of the mean size) in rev-vdW-DF2, 0.49 (43%) in r²SCAN+rVV10, 0.33 (29%) in optB88-vdW and 0.29 (25%) in RPBE. In rev-vdW-DF2, all of them were too strong. RPBE's error is mostly that of NH₃ and two alkanes, which it binds too weakly or not at all. In rev-vdW-DF2, 7 differences between them of over 0.2 eV (0.61 on average) were 25% off, and 100% had the right sign. So rev-vdW-DF2 missed our pass mark (0.2 eV and 25%, with differences under 50% off and 85% right in sign). Trends between faces are barely tested. No measured case had a halogen, a precursor or a large ligand, or was on Mo or a compound."], "this_network": {"fragments": 62, "steps": {"with a saddle": 96, "with no saddle on their lowest proposed path": 1, "with an estimated top": 1}, "layers": 16}, "how_steps_are_given": "Each functional's list is the reaction energy and the barrier (electronic, in eV), and log10 of the rate constant per second at 200, 300 and 400 °C. All are for the bare face, and count from reactants that lie apart, so crowding changes them. A rate is the constant times each reactant's coverage, and a landing's is for one site at its dose's pressure. The bonds and the prefactor are rev-vdW-DF2's, and the prefactor goes with the electronic barrier at 300 °C. The lists of fastest steps rank only scissions, chosen transfers and desorption, and not additions or most other reverse steps, which may be faster.", "cycle": {"simulation": "rev-vdW-DF2's at 125 °C", "outcome": "self-limited growth", "its last cycle's balance for each Pt atom, to two figures, without traces but with side reactions, which an endless supply of gas can make huge": "Pt(CH2CHCH2)2(g) + 1.3 SiH3N(CH3)2(g) → 0.99 PtSi(s) + 0.34 SiH3CH2CHCH2(g) + 1.7 CH3CHCH2(g) + 0.091 HN(CH3)2(g) + 1.2 CH3NCH2(g) + 1.2 H2(g)", "route": "One closed route along that cycle's net flows, for one unit of PtSi. Others run beside it, so its net reaction needn't be the balance.", "net": {"reaction": "Pt(CH2CHCH2)2(g) + SiH3N(CH3)2(g) → PtSi(s) + 2 CH3CHCH2(g) + CH3NCH2(g) + H2(g)", "electronic energy, and free energy at 200, 300 and 400 °C with each gas at 1 bar, in eV": {"rev-vdW-DF2": [-1.95, -3.46, -3.76, -4.05], "r²SCAN+rVV10": [-1.95, -3.46, -3.76, -4.05], "optB88-vdW": [-1.85, -3.36, -3.66, -3.96], "RPBE": [-1.81, -3.32, -3.62, -3.91]}, "agreement": "The functionals agree on the sign at 300 °C, where they differ by up to 0.14 eV, or 4% of its mean size.", "by_other_methods": {"about": "Enthalpy at 298 K, partly from measurement. The gases and the solid's free atoms are in each method, in Gaussians, with rev-vdW-DF2's vibrations. The atoms condense by their elements' measured enthalpies of sublimation (CRC Handbook, 2000), and a compound forms from its elements in rev-vdW-DF2. It has no spin–orbit coupling, whose lowering of a heavy atom would put deposition further downhill. No rate or simulation uses it. Against the tabulated enthalpies of 12 reductions of gaseous halides and oxides by H₂, the mean absolute error was 0.46 eV (20% of the mean size) in ωB97M-V, 0.55 (23%) in ωB97M(2) and 0.35 (15%) in CCSD(T). So ωB97M-V missed our pass mark (0.5 eV and 15%). On the 26 reactions by which the slabs' methods were checked, the mean absolute error was 0.72 eV (21% of the mean size) in ωB97M-V, 0.85 (25%) in ωB97M(2) and 0.32 (9.4%) in CCSD(T). On the 3 that burn ligands, the mean absolute error was 1.68 eV (2.7% of the mean size) in ωB97M-V, 1.68 (2.7%) in ωB97M(2) and 0.32 (2.1%) in CCSD(T) (on the 1 that gave a value). No scored case had Rh or Ir.", "enthalpy_at_25_°C_eV": {"CCSD(T)": -2.18, "ωB97M-V": -2.35, "ωB97M(2)": -1.91}}}, "doses": [{"dose": "Pt(CH2CHCH2)2", "sum": "Pt(CH2CHCH2)2(g) + 5/6 Si* + 2 H* → 1/6 Pt6Si5(s) + 2 CH3CHCH2(g)", "steps": [{"step": "Pt(CH2CHCH2)2(g) → Pt(CH2CHCH2)2*", "rev-vdW-DF2": [-3.88, 0.0, 3.7, 3.6, 3.6], "r²SCAN+rVV10": [-4.45, 0.0, 3.7, 3.6, 3.6], "optB88-vdW": [-3.94, 0.0, 3.7, 3.6, 3.6], "RPBE": [-2.41, 0.0, 3.7, 3.6, 3.6]}, {"step": "Pt(CH2CHCH2)2* → Pt(CH2CHCH2)* + CH2CHCH2*", "rev-vdW-DF2": [-0.12, 0.56, 7.4, 8.4, 9.1], "r²SCAN+rVV10": [-0.24, 0.57, 7.3, 8.3, 9.0], "optB88-vdW": [0.02, 0.51, 7.9, 8.8, 9.5], "RPBE": [0.0, 0.4, 9.1, 9.9, 10.4], "bonds_at_the_saddle": "Pt–C 3.05 Å", "log10_prefactor": 13.3}, {"step": "Pt(CH2CHCH2)* → Pt* + CH2CHCH2*", "rev-vdW-DF2": [0.33, 0.5, 7.4, 8.3, 8.9], "r²SCAN+rVV10": [0.31, 0.51, 7.2, 8.1, 8.7], "optB88-vdW": [0.36, 0.52, 7.2, 8.1, 8.7], "RPBE": [0.4, 0.54, 6.9, 7.9, 8.5], "bonds_at_the_saddle": "Pt–C 2.71 Å", "log10_prefactor": 12.6}, {"step": "CH2CHCH2* + H* → CH3CHCH2*", "times": "2", "note": "Its lowest proposed path had no saddle. Any further barrier is the height of a pose on that path over the lowest one.", "rev-vdW-DF2": [0.04, 1.15, 1.0, 3.2, 4.7], "r²SCAN+rVV10": [0.19, 1.4, -1.7, 1.0, 2.8], "optB88-vdW": [-0.03, 1.09, 1.6, 3.6, 5.1], "RPBE": [-0.14, 0.97, 2.9, 4.8, 6.1], "log10_prefactor": 13.2}, {"step": "CH3CHCH2* → CH3CHCH2(g)", "times": "2", "rev-vdW-DF2": [1.72, 1.72, 0.3, 3.3, 5.4], "r²SCAN+rVV10": [2.05, 2.05, -3.2, 0.4, 3.0], "optB88-vdW": [1.71, 1.71, 0.4, 3.5, 5.6], "RPBE": [1.1, 1.1, 7.0, 8.9, 10.2], "log10_prefactor": 18.5}, {"step": "Pt* → Pt(s)", "reaction_energy_eV": {"rev-vdW-DF2": -0.51, "r²SCAN+rVV10": -0.51, "optB88-vdW": -0.49, "RPBE": -0.42}}, {"step": "Pt(s) + Si* → PtSi(s)", "reaction_energy_eV": {"rev-vdW-DF2": -1.54, "r²SCAN+rVV10": -1.6, "optB88-vdW": -1.52, "RPBE": -1.53}}, {"step": "6 PtSi(s) → Pt6Si5(s) + Si*", "times": "1/6", "reaction_energy_eV": {"rev-vdW-DF2": 0.8, "r²SCAN+rVV10": 0.7, "optB88-vdW": 0.73, "RPBE": 0.7}}]}, {"dose": "SiH3N(CH3)2", "sum": "1/6 Pt6Si5(s) + SiH3N(CH3)2(g) → PtSi(s) + CH3NCH2(g) + H2(g) + 5/6 Si* + 2 H*", "steps": [{"step": "SiH3N(CH3)2(g) → SiH3N(CH3)2*", "rev-vdW-DF2": [-1.39, 0.0, 5.0, 4.9, 4.9], "r²SCAN+rVV10": [-1.63, 0.0, 5.0, 4.9, 4.9], "optB88-vdW": [-1.43, 0.0, 5.0, 4.9, 4.9], "RPBE": [-0.31, 0.0, 2.2, 1.9, 1.7]}, {"step": "SiH3N(CH3)2* → SiH2N(CH3)2* + H*", "note": "Its top is the highest of several saddles.", "rev-vdW-DF2": [-1.08, 0.34, 8.7, 9.3, 9.7], "r²SCAN+rVV10": [-1.25, 0.34, 8.7, 9.3, 9.7], "optB88-vdW": [-1.0, 0.42, 7.8, 8.5, 9.1], "RPBE": [-1.04, 0.47, 7.3, 8.1, 8.7], "bonds_at_the_saddle": "Si–H 1.60 Å", "log10_prefactor": 12.3}, {"step": "SiH2N(CH3)2* → N(CH3)2* + SiH2*", "rev-vdW-DF2": [0.15, 0.54, 8.1, 9.0, 9.7], "r²SCAN+rVV10": [0.06, 0.63, 7.1, 8.2, 9.0], "optB88-vdW": [0.14, 0.55, 7.9, 8.9, 9.6], "RPBE": [-0.07, 0.54, 8.1, 9.0, 9.7], "bonds_at_the_saddle": "N–Si 2.56 Å", "log10_prefactor": 13.8}, {"step": "N(CH3)2* → CH3NCH2* + H*", "rev-vdW-DF2": [0.02, 0.76, 5.2, 6.4, 7.3], "r²SCAN+rVV10": [-0.12, 0.76, 5.3, 6.5, 7.3], "optB88-vdW": [0.04, 0.81, 4.8, 6.0, 6.9], "RPBE": [0.0, 0.86, 4.2, 5.5, 6.5], "bonds_at_the_saddle": "C–H 1.67 Å", "log10_prefactor": 13.1}, {"step": "CH3NCH2* → CH3NCH2(g)", "rev-vdW-DF2": [1.97, 1.97, -2.6, 0.8, 3.3], "r²SCAN+rVV10": [2.29, 2.29, -6.1, -2.0, 0.8], "optB88-vdW": [1.97, 1.97, -2.7, 0.8, 3.2], "RPBE": [1.31, 1.31, 4.3, 6.6, 8.1], "log10_prefactor": 18.1}, {"step": "SiH2* → SiH* + H*", "rev-vdW-DF2": [-0.39, 0.61, 7.3, 8.3, 9.0], "r²SCAN+rVV10": [-0.42, 0.65, 6.9, 8.0, 8.7], "optB88-vdW": [-0.35, 0.68, 6.6, 7.7, 8.5], "RPBE": [-0.4, 0.62, 7.3, 8.3, 9.0], "bonds_at_the_saddle": "Si–H 1.89 Å", "log10_prefactor": 13.7}, {"step": "SiH* → Si* + H*", "rev-vdW-DF2": [-0.32, 0.44, 9.1, 9.8, 10.3], "r²SCAN+rVV10": [-0.53, 0.49, 8.6, 9.4, 9.9], "optB88-vdW": [-0.29, 0.46, 8.8, 9.6, 10.1], "RPBE": [-0.44, 0.46, 8.8, 9.6, 10.1], "bonds_at_the_saddle": "Si–H 1.93 Å", "log10_prefactor": 13.6}, {"step": "Pt6Si5(s) + Si* → 6 PtSi(s)", "times": "1/6", "reaction_energy_eV": {"rev-vdW-DF2": -0.8, "r²SCAN+rVV10": -0.7, "optB88-vdW": -0.73, "RPBE": -0.7}}, {"step": "2 H* → H2*", "rev-vdW-DF2": [1.23, 1.66, -3.5, -0.6, 1.4], "r²SCAN+rVV10": [1.59, 1.9, -6.1, -2.7, -0.3], "optB88-vdW": [1.2, 1.7, -4.0, -1.0, 1.1], "RPBE": [1.2, 1.7, -3.9, -0.9, 1.2], "bonds_at_the_saddle": "H–H 0.98 Å", "log10_prefactor": 14.0}, {"step": "H2* → H2(g)", "rev-vdW-DF2": [0.05, 0.05, 11.8, 11.7, 11.6], "r²SCAN+rVV10": [0.05, 0.05, 11.8, 11.8, 11.7], "optB88-vdW": [0.07, 0.07, 11.6, 11.5, 11.5], "RPBE": [-0.01, 0.0, 12.4, 12.3, 12.1], "log10_prefactor": 12.2}]}]}, "competing_reactions": {"fastest_steps_of_each_reactant_and_ligand": {"Pt(CH2CHCH2)2*": [{"step": "Pt(CH2CHCH2)2* → Pt(CH2CHCH2)* + CH2CHCH2*", "values": "as above"}, {"step": "Pt(CH2CHCH2)2* → Pt(CH2CHCH2)(CH2CHCH)* + H*", "rev-vdW-DF2": [-0.28, 0.97, 3.6, 5.2, 6.3], "r²SCAN+rVV10": [-0.48, 1.0, 3.3, 4.9, 6.0], "optB88-vdW": [-0.22, 1.03, 3.0, 4.6, 5.8], "RPBE": [-0.2, 0.95, 3.9, 5.4, 6.4], "bonds_at_the_saddle": "C–H 1.72 Å", "log10_prefactor": 13.7}, {"step": "Pt(CH2CHCH2)2* + H* → Pt(CH2CHCH2)* + CH3CHCH2*", "note": "Its top is the highest of several saddles.", "rev-vdW-DF2": [-0.08, -6.2, -2.9, -0.6], "r²SCAN+rVV10": [-0.05, 2.05, -8.1, -4.5, -1.9], "optB88-vdW": [-0.01, 1.9, -6.5, -3.1, -0.8], "RPBE": [-0.14, 1.94, -6.9, -3.5, -1.0], "bonds_at_the_saddle": "Pt–C 2.31 Å, C–H 1.50 Å", "log10_prefactor": 13.6}, {"step": "Pt(CH2CHCH2)2* → Pt(CH2CHCH2)2(g)", "rev-vdW-DF2": [3.88, 3.88, -22.7, -15.7, -10.8], "r²SCAN+rVV10": [4.45, 4.45, -28.8, -20.7, -15.0], "optB88-vdW": [3.94, 3.94, -23.3, -16.2, -11.2], "RPBE": [2.41, 2.41, -7.1, -2.8, 0.2], "log10_prefactor": 18.4}], "SiH3N(CH3)2*": [{"step": "SiH3N(CH3)2* → SiH2N(CH3)2* + H*", "values": "as above"}, {"step": "SiH3N(CH3)2* → N(CH3)2* + SiH3*", "rev-vdW-DF2": [-0.66, 0.46, 8.1, 8.9, 9.5], "r²SCAN+rVV10": [-0.78, 0.49, 7.8, 8.6, 9.2], "optB88-vdW": [-0.66, 0.52, 7.5, 8.4, 9.0], "RPBE": [-1.0, 0.53, 7.4, 8.3, 9.0], "bonds_at_the_saddle": "N–Si 2.02 Å", "log10_prefactor": 12.9}, {"step": "SiH3N(CH3)2* → SiH3N(CH3)2(g)", "rev-vdW-DF2": [1.39, 1.39, 4.3, 6.6, 8.2], "r²SCAN+rVV10": [1.63, 1.63, 1.7, 4.5, 6.4], "optB88-vdW": [1.43, 1.43, 3.8, 6.3, 7.9], "RPBE": [0.31, 0.31, 13.0, 13.1, 13.1], "log10_prefactor": 18.8}], "CH2CHCH2*": [{"step": "CH2CHCH2* → CH2CHCH* + H*", "rev-vdW-DF2": [-0.36, 1.1, 3.0, 4.8, 6.1], "r²SCAN+rVV10": [-0.49, 1.17, 2.3, 4.2, 5.6], "optB88-vdW": [-0.44, 1.1, 3.1, 4.9, 6.1], "RPBE": [-0.53, 1.05, 3.6, 5.3, 6.5], "bonds_at_the_saddle": "C–H 1.41 Å", "log10_prefactor": 14.5}, {"step": "CH2CHCH2* → CH2CH* + CH2*", "rev-vdW-DF2": [0.85, 2.09, -7.3, -3.5, -0.8], "r²SCAN+rVV10": [0.88, 2.06, -6.9, -3.2, -0.5], "optB88-vdW": [0.74, 1.95, -5.8, -2.3, 0.2], "RPBE": [0.71, 1.87, -4.9, -1.5, 0.9], "bonds_at_the_saddle": "C–C 2.19 Å", "log10_prefactor": 14.9}]}, "the_precursor_alone": {"about": "One dose and purge of the precursor on the clean face at 400 °C, in rev-vdW-DF2's simulation.", "gases_given_off_less_taken_up_per_nm2": {"Pt(CH2CHCH2)2(g)": -4.4, "CH3CHCH2(g)": 2.2, "H2(g)": 1.5, "C2H2(g)": 0.0093, "C2H4(g)": 0.0067}, "left_on_each_nm2": {"CH2CHCH*": 5.1, "SiCH2CHCH2*": 1.6, "Pt*": 0.095}, "one_of_its_routes": "PtSi(s) + Pt(CH2CHCH2)2(g) → Pt2Si(s) + CH3CHCH2(g) + CH2CHCH*", "steps": [{"step": "Pt(CH2CHCH2)2(g) → Pt(CH2CHCH2)2*", "values": "as above"}, {"step": "Pt(CH2CHCH2)2* → Pt(CH2CHCH2)* + CH2CHCH2*", "values": "as above"}, {"step": "Pt(CH2CHCH2)* → Pt* + CH2CHCH2*", "values": "as above"}, {"step": "CH2CHCH2* → CH2CHCH* + H*", "values": "as above"}, {"step": "CH2CHCH2* + H* → CH3CHCH2*", "values": "as above"}, {"step": "CH3CHCH2* → CH3CHCH2(g)", "values": "as above"}, {"step": "Pt* → Pt(s)", "values": "as above"}, {"step": "2 PtSi(s) → Pt2Si(s) + Si*", "reaction_energy_eV": {"rev-vdW-DF2": 0.81, "r²SCAN+rVV10": 0.72, "optB88-vdW": 0.77, "RPBE": 0.7}}, {"step": "Pt(s) + Si* → PtSi(s)", "values": "as above"}]}, "by_thermodynamics": {"about": "Each reactant's most favourable overall reaction by itself or with the film, whatever its rate, among the calculated solids and this network's gases, by rev-vdW-DF2's free energy at 300 °C.", "Pt(CH2CHCH2)2": {"reaction": "PtSi(s) + Pt(CH2CHCH2)2(g) → Pt2Si(s) + 7/2 C(s) + 5/2 CH4(g)", "electronic energy, and free energy at 200, 300 and 400 °C with each gas at 1 bar, in eV": {"rev-vdW-DF2": [-4.88, -5.68, -5.83, -5.97], "r²SCAN+rVV10": [-5.2, -5.99, -6.15, -6.29], "optB88-vdW": [-4.94, -5.74, -5.89, -6.04], "RPBE": [-4.13, -4.93, -5.08, -5.23]}, "agreement": "The functionals agree on the sign at 300 °C, where they differ by up to 1.07 eV, or 19% of its mean size."}, "SiH3N(CH3)2": {"reaction": "SiH3N(CH3)2(g) → 1/4 Si3N4(s) + 1/4 SiC(s) + H2(g) + 7/4 CH4(g)", "electronic energy, and free energy at 200, 300 and 400 °C with each gas at 1 bar, in eV": {"rev-vdW-DF2": [-2.97, -3.84, -4.0, -4.16], "r²SCAN+rVV10": [-3.24, -4.11, -4.27, -4.43], "optB88-vdW": [-3.0, -3.87, -4.04, -4.19], "RPBE": [-2.63, -3.5, -3.66, -3.82]}, "agreement": "The functionals agree on the sign at 300 °C, where they differ by up to 0.61 eV, or 15% of its mean size."}}, "decomposition_in_the_gas": {"method": "Single points in Gaussian bases in our DFT code, on PBE0-D3(BJ) structures, for the single steps that a search with the learned potential OrbMol-v2 found likeliest. Saddles have transition-state theory's rates, and bonds that break without one a ceiling, from rejoining at every collision. The rates are for 10 Pa of the vapour in 100 Pa of N2, and are forward ones alone, so less is lost where the products rejoin. Surfaces, chains and routes of several steps aren't counted, and can be far faster. Against 5 measured rates of silanes' and aluminium alkyls' eliminations at high pressure, the rates were off by a mean factor of 18.1 in ωB97M-V, 19.8 in PBE0-D3(BJ) and 86.0 in r²SCAN-D4. As free-energy barriers, in ωB97M-V, 8 differences between them of over 0.2 eV (0.68 on average) were 29% off, and 100% had the right sign. So ωB97M-V missed our pass mark (tenfold, with differences under 50% off and 85% right in sign). No transition metal's rate was checked, nor the slowing at low pressure. These rates aren't in the simulation.", "Pt(CH2CHCH2)2": {"fastest_at_400_°C": "Pt(CH2CHCH2)2 → PtH(CH2CHCH2) + CH2CCH2", "log10 of a ceiling on the calculated channels' forward rate per second at 200, 300 and 400 °C": {"ωB97M-V": [-9.5, -4.4, -0.8], "PBE0-D3(BJ)": [-10.9, -5.5, -1.8], "r²SCAN-D4": [-9.6, -4.4, -0.8], "ωB97M(2)": [-11.7, -6.2, -2.3], "CCSD(T)": [-9.8, -4.7, -1.0]}}, "SiH3N(CH3)2": {"fastest_at_400_°C": "SiH3N(CH3)2 → SiHN(CH3)2 + H2", "log10 of the calculated channels' forward rate per second at 200, 300 and 400 °C": {"ωB97M-V": [-14.8, -9.8, -6.3], "PBE0-D3(BJ)": [-13.4, -8.7, -5.3], "r²SCAN-D4": [-12.9, -8.3, -4.9], "ωB97M(2)": [-15.8, -10.6, -7.0], "CCSD(T)": [-15.0, -10.0, -6.5]}}}}, "simulated_growth": {"about": "Simulated every 25 °C. Growth is the metal's atoms a nm² in the last cycle, and counts from 0.15. It's unlimited, as in chemical vapour deposition, if it's over 30 or if a dose of the precursor by itself still deposits over a quarter as much after 200 to 1,900 s of it, on the shared steps, which lack any traps or routes that this cycle's add. That deposit may then still be changing, by tenfold or more. What one reactant deposits otherwise is named at about that share, and etching is a net loss of the metal. Such rates assume an endless supply of gas. Self-limited growth needn't be saturated, since the cycle may clear the residues that stop a reactant by itself. A window is where growth is self-limited, the metal's share of the deposit is within 9 at.% of the film's, the precursor doesn't go on depositing with its residues, and no foreign solid is named. One is named only if it's favoured at the end of every dose (in unlimited growth, of the precursor's), among the elements and the incomplete set of compounds, nearly all binary, that were calculated. The face also has to hold over one atom a nm² of each of its foreign elements, even if only in whole ligands, so a solid may be favoured within a window too. Of several, the one that gains most for each of its atoms is named, though another may be more stable. Where the cycles swing, and no solid passes that test in all of them, one that passes it in over half of them is named. All four functionals put every checked deposition from a halide, a carbonyl or RuO4 too far uphill, by about half of its enthalpy's mean size, so a lack of growth, or etching, may be false even where they agree.", "doubt": "At 125 °C in r²SCAN+rVV10; 100 °C in optB88-vdW the deposit's ratio of Si to Pt is over an eighth off 1, so some or all of it is another silicide or the metal, though it counts as PtSi. Any metal from the precursor by itself grows at this compound face's rates, though it would soon cover the face, so such growth may be false. The precursor's carbon has no sink in the model's main runs, so any that stays shuts the face, and limits the growth by assumption. A lack of deposition by the precursor alone, or a window's upper end, is therefore no sign that it's stable. In the other limit, if its carbon can also become graphite with no barrier, which may be too easy, the precursor alone first goes on depositing at 450 °C in rev-vdW-DF2. Only bare C atoms and chains become graphite, so any other fragments can jam the face, and delay that by over 100 K. At 150 °C in r²SCAN+rVV10 the cycles don't settle, but swing, and their mean is given. Such swings need the model's uniform layer, and may not be real. Near or below the simulated amounts of Si*, DFT's layers rebuild the face or react, so their saturation is unsure, and a real face may go on reacting.", "rev-vdW-DF2": {"outcomes": {"50 °C": "no growth of PtSi", "75 °C": "self-limited growth, off the film's composition", "100 to 150 °C": "self-limited growth", "175 to 200 °C": "no growth of PtSi", "225 to 400 °C": "no growth of PtSi, with solid C favoured", "425 °C": "self-limited growth, with solid C favoured", "450 to 650 °C": "unlimited growth, with solid C favoured"}, "°C": [100, 150, 200, 250, 300, 350, 400], "Pt in a cycle": [2.7, 0.88, 0.0063, 0, 0, 0, 0.06], "Si in a cycle": [2.7, 0.88, 0.0063, 0, 0, 0, 0.06], "Pt from the precursor alone, with no sink for its carbon": [0, 0, 0, 0, 0, 0, 0.0081], "Pt from the precursor alone, if its residues can form solids, and its carbon graphite, with no barrier": [0, 0, 0, 0, 0, 0, 0.012], "still_changing_in_the_last_cycle": "225 °C", "C left in broken ligands by its first dose": [19, 20, 21, 22, 20, 20, 20], "at_50_°C_where_the_cycles_give_no_growth": {"left_on_each_nm2": {"H*": 5.1, "SiCH2CHCH2*": 2.9, "CH2CHCH*": 2.6, "Pt*": 1.9}, "most_limiting_step": "SiCH2CHCH2* → CH2CHCH2* + Si*, in the dose and purge of SiH3N(CH3)2. Its barrier on the bare face is 0.70 eV. Made ten times faster both ways, it raises the growth a few cycles later from 0.01 to 0.04, the most of 15 tried that pile up no residue. Over the last 20 of 200 more cycles the mean growth is 0.033 with that haste, and 0.011 without."}}, "r²SCAN+rVV10": {"outcomes": {"50 to 100 °C": "no growth of PtSi", "125 to 175 °C": "self-limited growth", "200 to 250 °C": "no growth of PtSi", "275 to 425 °C": "no growth of PtSi, with solid C favoured", "450 °C": "self-limited growth, with solid C favoured", "475 to 650 °C": "unlimited growth, with solid C favoured"}, "°C": [100, 150, 200, 250, 300, 350, 400], "Pt in a cycle": [0.06, 0.35, 0, 0, 0, 0, 0.0066], "Si in a cycle": [0.03, 0.35, 0, 0, 0, 0, 0.0066], "Pt from the precursor alone, with no sink for its carbon": [0, 0, 0, 0, 0, 0, 0], "Pt from the precursor alone, if its residues can form solids, and its carbon graphite, with no barrier": [0, 0, 0, 0, 0, 0, 0], "where_the_layer_swings_from_cycle_to_cycle_so_that_the_last_ones'_mean_is_given": "150 °C", "C left in broken ligands by its first dose": [20, 22, 22, 23, 22, 21, 21], "at_100_°C_where_the_cycles_give_no_growth": {"left_on_each_nm2": {"H*": 5.1, "CH2CHCH*": 3.7, "SiHCH2CHCH2*": 2.6, "Pt(CH2CHCH2)2*": 0.68}, "most_limiting_step": "CH2CHCH2* + H* → CH3CHCH2*, in the dose and purge of SiH3N(CH3)2. Its barrier on the bare face is 1.40 eV. Made ten times faster both ways, it raises the growth a few cycles later from 0.06 to 0.29, the most of 15 tried that pile up no residue. Over the last 20 of 200 more cycles the mean growth is 0.27 with that haste, and 0.061 without."}}, "optB88-vdW": {"outcomes": {"50 °C": "no growth of PtSi", "75 °C": "self-limited growth, off the film's composition", "100 °C": "self-limited growth", "125 to 150 °C": "self-limited growth; a dose converts or removes nearly all of the main solid within reach, so the amounts may depend on that assumed depth", "175 °C": "self-limited growth", "200 to 225 °C": "no growth of PtSi", "250 to 425 °C": "no growth of PtSi, with solid C favoured", "450 to 650 °C": "unlimited growth, with solid C favoured"}, "°C": [100, 150, 200, 250, 300, 350, 400], "Pt in a cycle": [2.5, 3.6, 0.0052, 0.048, 0, 0, 0.025], "Si in a cycle": [2.1, 3.6, 0.0052, 0.048, 0, 0, 0.025], "Pt from the precursor alone, with no sink for its carbon": [0, 0, 0, 0, 0, 0, 0], "Pt from the precursor alone, if its residues can form solids, and its carbon graphite, with no barrier": [0, 0, 0, 0, 0, 0, 0], "still_changing_in_the_last_cycle": "250 to 275 °C", "where_the_layer_swings_from_cycle_to_cycle_so_that_the_last_ones'_mean_is_given": "100 °C", "C left in broken ligands by its first dose": [21, 22, 23, 22, 20, 20, 20], "at_50_°C_where_the_cycles_give_no_growth": {"left_on_each_nm2": {"H*": 5.1, "CH2CHCH*": 4.7, "SiHCH2CHCH2*": 2.9, "Pt*": 1.7}, "most_limiting_step": "CH2CHCH2* + H* → CH3CHCH2*, in the dose and purge of SiH3N(CH3)2. Its barrier on the bare face is 1.09 eV. Made ten times faster both ways, it raises the growth a few cycles later from 0.012 to 0.35, the most of 16 tried that pile up no residue. Over the last 20 of 200 more cycles the mean growth is 0.43 with that haste, and 0.013 without."}}, "RPBE": {"outcomes": {"50 to 250 °C": "no growth of PtSi", "275 to 425 °C": "no growth of PtSi, with solid C favoured", "450 to 475 °C": "self-limited growth, with solid C favoured", "500 to 650 °C": "unlimited growth, off the film's composition, with solid C favoured"}, "°C": [100, 150, 200, 250, 300, 350, 400], "Pt in a cycle": [0, 0.0064, 0.013, 0.049, 0.084, 0.068, 0.052], "Si in a cycle": [0, 0, 0.0086, 0.041, 0.082, 0.067, 0.051], "Pt from the precursor alone, with no sink for its carbon": [0, 0, 0, 0, 0, 0, 0], "Pt from the precursor alone, if its residues can form solids, and its carbon graphite, with no barrier": [0, 0, 0, 0, 0, 0, 0], "still_changing_in_the_last_cycle": "300 to 400 °C", "earlier_cycles_that_did_grow_where_the_last_doesn't,_if_ten_or_more": {"325 °C": 18, "350 °C": 27, "375 °C": 34, "400 °C": 27}, "C left in broken ligands by its first dose": [22, 23, 21, 19, 15, 15, 15], "at_400_°C_where_the_cycles_give_no_growth": {"left_on_each_nm2": {"CH2CHCH*": 5.1, "SiCH2CHCH2*": 0.96, "Si*": 0.41}, "most_limiting_step": "CH2CHCH2* + H* → CH3CHCH2*, in the dose and purge of SiH3N(CH3)2. Its barrier on the bare face is 0.97 eV. Made ten times faster both ways, it raises the growth a few cycles later from 0.05 to 0.15, the most of 19 tried that pile up no residue. Over the last 20 of 200 more cycles the mean growth is 0.42 with that haste, and 0.037 without."}}, "rev-vdW-DF2, if every adsorbate crowds every other": {"50 to 125 °C": "no growth of PtSi", "150 to 200 °C": "self-limited growth", "225 to 300 °C": "no growth of PtSi", "325 to 500 °C": "no growth of PtSi, with solid C favoured", "525 °C": "self-limited growth, with solid C favoured", "550 °C": "self-limited growth", "575 °C": "unlimited growth", "600 to 650 °C": "no growth of PtSi"}}, "one_simulated_cycle": {"about": "Cycle 100 of rev-vdW-DF2's simulation at 125 °C, on each nm². Only the largest amounts are given.", "doses": [{"dose": "Pt(CH2CHCH2)2", "gases_given_off_less_taken_up": {"CH3CHCH2(g)": 1.9, "Pt(CH2CHCH2)2(g)": -1.1, "CH3NCH2(g)": 0.47, "SiH3CH2CHCH2(g)": 0.2, "H2(g)": 0.021, "SiH3N(CH3)2(g)": 0.02}, "left_after_its_purge": {"H*": 5.1, "CH2CHCH*": 4.8, "SiCH2CHCH2*": 2.3, "SiHCH2CHCH2*": 0.51, "CH2CHCH2*": 0.061}, "change_in_solids": {"PtSi(s)": -2.3, "Pt6Si5(s)": 0.56, "Pt2Si(s)": 0.044}}, {"dose": "SiH3N(CH3)2", "gases_given_off_less_taken_up": {"SiH3N(CH3)2(g)": -1.5, "H2(g)": 1.4, "CH3NCH2(g)": 0.95, "SiH3CH2CHCH2(g)": 0.18, "HN(CH3)2(g)": 0.1}, "left_after_its_purge": {"H*": 5.1, "CH2CHCH*": 4.6, "SiHCH2CHCH2*": 2.1, "SiCH2CHCH2*": 0.71, "Si*": 0.55, "N(CH3)2*": 0.38}, "change_in_solids": {"PtSi(s)": 3.5, "Pt6Si5(s)": -0.56, "Pt2Si(s)": -0.044}}]}, "simulated_window_up_to_400_°C": {"rev-vdW-DF2": "100 to 150 °C", "r²SCAN+rVV10": "125 to 175 °C", "optB88-vdW": "100 to 175 °C", "RPBE": "none", "agreement": "The functionals disagree on whether there is one.", "rev-vdW-DF2, if every adsorbate crowds every other": "150 to 200 °C", "what the precursor's own deposition leaves of each window if its carbon can also become graphite with no barrier": {"rev-vdW-DF2": "100 to 150 °C", "r²SCAN+rVV10": "125 to 175 °C", "optB88-vdW": "100 to 175 °C"}, "self-limited growth, without the window's other conditions": {"rev-vdW-DF2": "75 to 150 °C", "r²SCAN+rVV10": "125 to 175 °C", "optB88-vdW": "75 to 175 °C", "RPBE": "none"}}}